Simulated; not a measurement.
{"formula": "BeGa2S4", "space_group": "I-4", "property": "spin–orbit splittings at the band edges", "method": {"name": "r²SCAN with spin–orbit coupling", "program": "dft", "known_error": "In our tests on 11 semiconductors with no atom heavier than tellurium, r²SCAN's split-off energies were typically 5% under the measured ones (in Carrier and Wei, arXiv:cond-mat/0403409), while its gaps are usually too narrow, and its spin splittings have had only one test against measurement (Sakano et al., arXiv:1205.3005)."}, "notes": ["The bands, and so the gap, were made self-consistent with spin–orbit coupling, with no atom moved.", "The remaining notes are on the crystal's structure and ground state.", "The gap in r²SCAN is typically 20 to 30% too narrow, by our tests."], "structure": {"cell": {"a": 5.099, "c": 10.336}, "sites": [["Be", "2a", 0, 0, 0], ["Ga", "2b", 0, 0, 0.5], ["Ga", "2c", 0, 0.5, 0.25], ["S", "8g", 0.2279, 0.2452, 0.8764]], "relaxed_in": "r²SCAN", "starting_structure": "a guess, made by putting other elements into another crystal's structure, and relaxing or resizing it with learned potentials"}, "values": {"r²SCAN_gap_without_the_coupling_eV": 3.26, "r²SCAN_gap_with_the_coupling_eV": 3.24, "valence_top_at": "Γ", "conduction_bottom_at": "Γ", "valence_split_off_energy_eV": 0.082, "valence_spin_splitting_meV": 0, "valence_spin_splitting_coefficient_α_eV_Å": "under 0.05", "conduction_spin_splitting_meV": 0, "conduction_spin_splitting_coefficient_α_eV_Å": "under 0.05"}, "ground_state": {"method": "r²SCAN", "program": "dft", "energy_above_hull_meV_per_atom": 6, "magnetic_order": "none"}, "notes_on_the_results": {"notes": ["Without the coupling, the valence edge at Γ has three levels within 112 meV. With it, the second pair of levels there lies 39 meV lower than the first, and the third 154 meV lower. That fits one threefold level which the crystal field has split, with a split-off energy of 82 meV, though the levels' orbitals weren't examined.", "Without the coupling, the conduction edge isn't a threefold level that lies clear of the other bands, so it gets no split-off energy.", "Spins at the valence edge: the band's two branches lie within 1 meV of each other. Near Γ they have no splitting that is linear in k, or one with a coefficient under 0.05 eV Å.", "Spins at the conduction edge: the band's two branches lie within 1 meV of each other. Near Γ they have no splitting that is linear in k, or one with a coefficient under 0.05 eV Å. The fit gives about 0.010, which is too small to be resolved here.", "The remaining notes are on the crystal's structure and ground state.", "The crystal lies 6 meV per atom above another structure of this formula, one from OQMD in space group I-42m."]}, "run_times": {"this_property": ["r²SCAN+SOC single point with band energies (7 atoms, 75 k-points, with a search for the band edges over many further k-points): 19 s on 16 vCPUs (Intel Xeon)."]}}